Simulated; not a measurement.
{"formula": "Mo3Os", "space_group": "Pm-3n", "property": "optical response and colour of a metal", "method": {"name": "r²SCAN", "program": "dft", "known_error": "In our tests on 21 metals, its reflectance near 633 nm missed the measured one by 4 percentage points in the median, but by 19 to 28 in copper, TiN and AuAl₂, and in an earlier test by 38 in VN."}, "notes": ["The spectrum is that of independent particles, without local fields or spin–orbit coupling. The free electrons' damping isn't calculated, but taken as 0.1 eV. The transitions between bands are smeared by 0.1 eV, and their lifetimes, which would smooth peaks and dips, are left out.", "A reflectance is a flat surface's at normal incidence, and the colour is that of its mirror reflection in daylight. They and ε are means over polarisations. The film is free-standing and has that mean ε, and the sunlight is AM1.5G. The sphere is far smaller than the wavelength, and a value for a range is a mean over photon energy.", "The lowest plasmon is taken as the first energy at which ε₁ rises through zero with an ε₂ under 2, or under 5 if that zero is sharp. The strongest peak of energy loss can lie far higher. Over 8 eV ε₁ often grazes zero, so the plasmon can be many eV wide, and another zero could have counted. Its energy hasn't been tested against measurement."], "values": {"unscreened_plasma_energy_of_free_electrons_eV": 5.11, "lowest_plasmon_eV": 11.27, "interband_onset_eV": null, "reflectance_percent": {"450 nm": 65, "550 nm": 66, "633 nm": 68, "650 nm": 68}, "permittivity_at_633_nm": {"ε1": -11, "ε2": 36}, "interband_ε2": {"0.5 eV": 188, "0.75 eV": 131, "1 eV": 64, "1.25 eV": 50, "1.5 eV": 43, "2 eV": 35, "3 eV": 22, "5 eV": 18}, "plasmonic_quality_−ε1/ε2_at_633_nm": 0.31, "colour_CIELAB": {"L*": 85, "a*": 2, "b*": 1, "C*": 2}, "sunlight_absorbed_by_an_opaque_piece_percent": 28, "daylight_through_a_10_nm_film_percent": 12, "absorption_of_a_small_sphere_in_water_um2_per_um3": {"400 to 700 nm": 8.9, "700 to 1350 nm": 2.6}, "mean_interband_ε2_from_800_to_2500_nm": 87}, "structure": {"cell": {"a": 4.97}, "sites": [["Mo", "6c", 0.25, 0, 0.5], ["Os", "2a", 0, 0, 0]], "relaxed_in": "r²SCAN", "starting_structure": "a measured one from the Crystallography Open Database"}, "ground_state": {"method": "r²SCAN", "program": "dft", "energy_above_hull_meV_per_atom": 26, "magnetic_order": "none"}, "notes_on_the_results": {"notes": ["With the transitions between bands, the lowest plasmon lies at 11.27 eV, where the mean ε₁ rises through zero and ε₂, with the free electrons' part, is 1.5.", "Up to 8 eV, the mean ε₂ of the transitions between bands has a local peak of 20 at 4.7 eV. It is already over 1 at 0.3 eV, the lowest energy that is looked at, so no onset is given. A clear window, in which it stays under 1 just above the plasmon, is looked for only where the plasmon lies under 5 eV.", "Between 0.5 and 5 eV, a small sphere of it in water absorbs with its most prominent peak at 4.24 eV, where its cross-section for each volume is 28 μm² per μm³ and ε is −2.4 + 16i. The sphere's plasmon needs ε₁ near −3.5 and a small ε₂."]}, "run_times": {"this_property": ["r²SCAN single point with independent-particle optics (8 atoms, 500 k-points, 78 empty bands): 3.9 min on 4 vCPUs (AMD EPYC)."]}}